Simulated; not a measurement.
{"formula": "Ag2GaSn", "space_group": "P4/mmm", "property": "optical response and colour of a metal", "method": {"name": "r²SCAN", "program": "dft", "known_error": "In our tests on 21 metals, its reflectance near 633 nm missed the measured one by 4 percentage points in the median, but by 19 to 28 in copper, TiN and AuAl₂, and in an earlier test by 38 in VN."}, "notes": ["The spectrum is that of independent particles, without local fields or spin–orbit coupling. The free electrons' damping isn't calculated, but taken as 0.1 eV. The transitions between bands are smeared by 0.1 eV, and their lifetimes, which would smooth peaks and dips, are left out.", "A reflectance is a flat surface's at normal incidence, and the colour is that of its mirror reflection in daylight. They and ε are means over polarisations. The film is free-standing and has that mean ε, and the sunlight is AM1.5G. The sphere is far smaller than the wavelength, and a value for a range is a mean over photon energy.", "r²SCAN puts the filled d bands of Ag too high, so any transitions from them begin too low, in a true metal by some tenths of an eV.", "The lowest plasmon is taken as the first energy at which ε₁ rises through zero with an ε₂ under 2, or under 5 if that zero is sharp. The strongest peak of energy loss can lie far higher. Over 8 eV ε₁ often grazes zero, so the plasmon can be many eV wide, and another zero could have counted. Its energy hasn't been tested against measurement.", "The remaining notes are on the crystal's structure and ground state.", "r²SCAN puts grey tin, the reference for Sn, about 0.1 eV per atom too far below white tin, the metal (against the real difference in Mehl et al., arXiv:2010.07168). So a metal's formation energy can be about 0.1 eV too high for each Sn atom, as our fit to measured intermetallics also finds, with a wide scatter. That changes its energy above the hull only where elemental Sn is a competing phase."], "values": {"unscreened_plasma_energy_of_free_electrons_eV": 9.01, "least_unscreened_plasma_energy_over_polarisations_eV": 8.2, "polarisation_of_plasmon_and_onset": "across c", "lowest_plasmon_eV": 12.75, "interband_onset_eV": null, "reflectance_percent": {"450 nm": 70, "550 nm": 71, "633 nm": 73, "650 nm": 75}, "permittivity_at_633_nm": {"ε1": -20, "ε2": 16}, "interband_ε2": {"0.5 eV": 79, "0.75 eV": 20, "1 eV": 11, "1.25 eV": 9.2, "1.5 eV": 12, "2 eV": 15, "3 eV": 7.9, "5 eV": 3.9}, "plasmonic_quality_−ε1/ε2_at_633_nm": 1.2, "colour_CIELAB": {"L*": 88, "a*": 1, "b*": 1, "C*": 1}, "sunlight_absorbed_by_an_opaque_piece_percent": 19, "daylight_through_a_10_nm_film_percent": 23, "width_of_hyperbolic_range_eV": 0.0, "absorption_of_a_small_sphere_in_water_um2_per_um3": {"400 to 700 nm": 12, "700 to 1350 nm": 2.2}, "mean_interband_ε2_from_800_to_2500_nm": 19}, "structure": {"cell": {"a": 4.205, "c": 4.379}, "sites": [["Ag", "2e", 0, 0.5, 0.5], ["Ga", "1a", 0, 0, 0], ["Sn", "1c", 0.5, 0.5, 0]], "relaxed_in": "r²SCAN", "starting_structure": "a calculated one from the Alexandria database"}, "ground_state": {"method": "r²SCAN", "program": "dft", "energy_above_hull_meV_per_atom": 143, "magnetic_order": "none"}, "notes_on_the_results": {"notes": ["The free electrons' plasma energy is 9.01 eV (9.4 across c and 8.2 along c). The plasmon is given for light polarised across c, where the crystal conducts best. With the transitions between bands, the lowest plasmon lies at 12.75 eV, where that polarisation's ε₁ rises through zero and ε₂, with the free electrons' part, is 0.83.", "Up to 8 eV, the mean ε₂ of the transitions between bands has local peaks of 17 at 1.8 eV and 10 at 3.5 eV. For light polarised across c, the ε₂ of the transitions between bands is already over 1 at 0.3 eV, the lowest energy that is looked at, so no onset is given. A clear window, in which it stays under 1 just above the plasmon, is looked for only where the plasmon lies under 5 eV.", "At 633 nm, by axis, ε is −27 + 20i across c and −5.9 + 8.7i along c. Depending on the polarisation, it reflects 81% across c and 58% along c, a contrast of 23 points.", "The absorption of a small sphere of it in water has no strong, clear peak between 0.5 and 5 eV, but rises to 134 μm² per μm³ by 5 eV. The sphere's plasmon needs ε₁ near −3.5 and a small ε₂.", "From 2.96 eV to 3.45 eV, ε₁ is negative for one polarisation and positive for another. But to count as hyperbolic it has to be larger in size than ε₂ in both, and no such range is 0.05 eV wide. Within that stretch it comes nearest at 3.36 eV, where ε is −9.6 + 4.1i across c and 1.9 + 17i along c."]}, "run_times": {"this_property": ["r²SCAN single point with independent-particle optics (4 atoms, 700 k-points, 175-point k-mesh for the optics, 58 bands, k·p interpolation between the k-points): 46 s on 4 vCPUs (Intel Xeon)."]}}